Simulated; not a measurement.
{"formula": "Ca6RuGa2", "space_group": "P-62m", "property": "Bader charges", "method": {"name": "r²SCAN, with Bader's analysis of the density", "program": "our DFT code", "known_error": "In our tests on over 100 crystals, our DFT code's and VASP's mean charges of an element differed by 0.01 e in the median, and by about 0.3 e at most, in perchlorates, where our DFT code's match a calculation with all the electrons."}, "notes": ["Sites are numbered by element in the order of the structure's list, and are given only where an element's atoms differ by 0.05 e or more.", "A Bader charge is not an oxidation state: in a salt it's usually smaller, and in an alloy it also counts how the atoms share the space.", "Our own script averages the atoms' charges, and gives any maximum of the density on a bond between two like atoms of a non-metal or metalloid to those atoms.", "Electrons between the atoms, as in an electride, count as an atom's unless the density has a maximum there."], "caution": "The crystal's structure or ground state is in some doubt; see the notes after the results.", "values": {"mean_charges_e": {"Ca": 1.21, "Ru": -2.89, "Ga": -2.19}, "charges_of_unlike_sites_e": {"Ca1": 1.27, "Ca2": 1.15}, "mean_basin_volumes_Å3": {"Ca": 17.1, "Ru": 49.4, "Ga": 49.7}}, "structure": {"cell": {"a": 8.333, "c": 4.176}, "sites": [["Ca", "3f", 0.4046, 0, 0], ["Ca", "3g", 0.7601, 0, 0.5], ["Ru", "1a", 0, 0, 0], ["Ga", "2d", "1/3", "2/3", 0.5]], "relaxed_in": "r²SCAN", "starting_structure": "a calculated one from the Alexandria database"}, "ground_state": {"method": "r²SCAN", "program": "our DFT code", "energy_above_hull_meV_per_atom": 98, "magnetic_order": "ferromagnetic", "kind_of_order_is_decided_in_this_method": false}, "notes_on_the_results": {"notes": ["The remaining notes are on the crystal's structure and ground state.", "The magnetic order is undecided, since the lowest states are too close to rank with confidence. DFT often gives a metal weak moments that the real one lacks, so this one's may not be real."]}, "run_times": {"this_property": ["Our DFT code, r²SCAN single point with Bader charges (9 atoms, 432 k-points, spin-polarised): 2.5 min on 4 vCPUs (AMD EPYC)."]}}